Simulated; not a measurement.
{"title": "P in place of N, by its depth in InN(0001)-2×2 with In adatoms", "sort": "surface segregation", "process": "epitaxy on InN from the vapour, or its doping, pretreatment or contamination", "equation": "P (deep) + N (shallow) → P (shallow) + N (deep)", "surface": "InN(0001)-2×2 with In adatoms: the face that ends in In, with one adatom over a second-layer atom (the T4 site) and one rest atom in each 2×2 unit. It is clean.", "series": [{"series": "surface segregation, as the dopant changes (its sublattice: anion sites; crystal: InN; face: (0001)-2×2 with metal adatoms; cover: none)", "what_changes": "the dopant", "here": "P"}, {"series": "surface segregation, as the crystal changes (dopant: P; its sublattice: anion sites; face: (0001)-2×2 with metal adatoms; cover: none)", "what_changes": "the crystal", "here": "InN"}, {"series": "surface segregation, as the face changes (dopant: P; its sublattice: anion sites; crystal: InN; cover: none)", "what_changes": "the face", "here": "(0001)-2×2 with metal adatoms"}], "method": {"slab": "The slab has 10 atomic layers, and was built at the bulk's r²SCAN+rVV10 lattice constants. Its lowest two layers are held, as is the underside's ending of H on three dangling bonds in four and BF₃ on the fourth. The top's reconstruction and cover were chosen, and weren't tested against others. The dopant was relaxed from the lattice's sites. No other form, such as an interstitial, was searched for. For this record DFT relaxed all but the 45 held atoms of the slab's 144 (In₆₃B₃PN₅₉H₉F₉), in a periodic cell of 12.25 by 12.25 Å at 120° (1.30 nm²) that is 30 Å high.", "dft": "Plane-wave PAW DFT in our DFT code, with a cutoff of 570 eV (around which the plane waves fade out), a 2×2 mesh of k-points shifted from Γ by 0.5 and 0.5 of a step, Gaussian smearing of 0.02 eV and a dipole correction. Structures were converged on r²SCAN+rVV10's own forces, to 0.03 eV/Å unless a doubt says otherwise, by our optimiser, in which a learned potential only chooses the next point. Each energy is then a single point with a search for lower electronic states, magnetic ones included. The values in HSE06-D3(BJ), rev-vdW-DF2 and RPBE are such single points on r²SCAN+rVV10's structures, and not those methods' own minima or saddles. RPBE has no dispersion term, so can put a state that dispersion binds, as it does a large adsorbed molecule, far too high.", "search": "Each slab was relaxed by DFT from the built lattice, with no search for rebuilt forms, so a lower form may exist."}, "known_errors": ["This sort of step missed our check against measurements. Against 6 measured segregation enthalpies on Si(001) and Ge(001), r²SCAN+rVV10 was off by 0.29 eV on average (53% of their mean size), and too low in 4. On the same structures the error was 0.30 eV (53%) in HSE06-D3(BJ), 0.26 eV (47%) in rev-vdW-DF2, 0.28 eV (51%) in RPBE. Of 9 differences over 0.3 eV between those cases, r²SCAN+rVV10 had the right sign in 8, and was off by 0.39 eV (72%) on average. The references are all one laboratory's, from growth that may not have reached equilibrium, and no compound was checked.", "On our structures, mostly of non-metals, VASP's single points repeated 133 of r²SCAN+rVV10's barriers to 0.008 eV on average (1% of their mean size), and 159 reaction energies to 0.012 eV (1%). A finer k-mesh moved such values by under 0.01 eV on average (under 1%), and by 0.17 eV at most.", "Segregation energies can depend more on the k-mesh than that average, where the dopant gives a carrier. A dopant can also give its carrier to the surface's own states, and its energy then needn't have levelled off by the deep reference's layer.", "Energies are electronic ones, extrapolated to no smearing, with no zero-point, thermal or entropy terms and no spin–orbit coupling. They hold for this slab and coverage, and the slab's size wasn't varied for this case."], "doubts": ["Some of these results are doubtful; see the notes after them."], "values": [{"quantity": "segregation energy to the second atomic layer", "definition": "The neutral slab's energy with the P atom there, less that with it in the sixth atomic layer, so it's negative where the shallower site is favoured. There is one P atom to 130 Å² of the face, so neither state is the dilute bulk's. Where a layer has several such sites, the lowest counts.", "eV": {"r²SCAN+rVV10": -0.7, "HSE06-D3(BJ)": -0.64, "rev-vdW-DF2": -0.66, "RPBE": -0.62}, "agreement": "The slab's 3 methods with dispersion agree on the sign, and span 0.06 eV, or 9% of r²SCAN+rVV10's value. RPBE, without dispersion, has the same sign as r²SCAN+rVV10."}, {"quantity": "segregation energy to the fourth atomic layer", "definition": "As for the value before, at this site.", "eV": {"r²SCAN+rVV10": -0.19, "HSE06-D3(BJ)": -0.17, "rev-vdW-DF2": -0.22, "RPBE": -0.22}, "agreement": "The slab's 3 methods with dispersion agree on the sign, and span 0.05 eV, or 26% of r²SCAN+rVV10's value. RPBE, without dispersion, has the same sign as r²SCAN+rVV10."}], "notes": ["In HSE06-D3(BJ) the total moment of the state “P in the sixth atomic layer” doesn't fit the number of electrons, since levels are partly filled over the k-points. A state with a gap may lie lower in that method."], "states": {"about": "All of these are r²SCAN+rVV10's, unless a key names another method. An atom's number is its place in the cell, and a bonded neighbour is any atom within about 1.3 times the sum of the covalent radii, which at a saddle can be a mere contact. Atoms' moments are Hirshfeld's. A slab's gap and edges are those of the whole thin slab at its k-points, surface states and underside included, so they aren't the material's own. Those points omit Γ, so they can overstate even the slab's gap, and serve only to compare states. The dipole is the whole cell's, and is positive where its positive end is on top.", "each": [{"state": "P in the second atomic layer", "formula": "In₆₃B₃PN₅₉H₉F₉", "forms_relaxed_by_dft": 2, "bonded_neighbours_Å": {"P17": "In3 2.44, In6 2.51, In7 2.52, In29 2.57"}, "bader_charges_e": {"P17": -0.98}, "moments_muB": {"cell": 1.0, "In143": 0.14, "In144": 0.12, "In4": 0.11}, "gap_eV": {"r²SCAN+rVV10": 0.0, "HSE06-D3(BJ)": 0.15}, "band_edges_from_the_vacuum_eV": {"HSE06-D3(BJ)": {"highest_filled": -4.29, "lowest_empty": -4.14}}, "dipole_e_Å": 1.74, "positions_Å": "In3 0.89 1.54 20.02; In6 4.50 3.56 20.56; In7 0.82 5.69 20.58; P17 2.10 3.64 19.85; In29 2.05 3.55 17.28"}, {"state": "P in the fourth atomic layer", "formula": "In₆₃B₃PN₅₉H₉F₉", "forms_relaxed_by_dft": 2, "bonded_neighbours_Å": {"P39": "In29 2.46, In27 2.46, In25 2.46, In51 2.49, In3 3.05"}, "bader_charges_e": {"P39": -1.15}, "moments_muB": {"cell": -0.02}, "gap_eV": {"r²SCAN+rVV10": 0.05, "HSE06-D3(BJ)": 0.18}, "band_edges_from_the_vacuum_eV": {"HSE06-D3(BJ)": {"highest_filled": -4.42, "lowest_empty": -4.24}}, "dipole_e_Å": 1.66, "positions_Å": "In3 1.02 1.77 19.74; In25 2.20 -0.27 17.43; In27 -1.33 1.77 17.42; In29 2.19 3.80 17.42; P39 1.02 1.77 16.69; In51 1.02 1.77 14.21"}, {"state": "P in the sixth atomic layer", "formula": "In₆₃B₃PN₅₉H₉F₉", "forms_relaxed_by_dft": 2, "bonded_neighbours_Å": {"P65": "In54 2.43, In55 2.43, In77 2.44, In51 2.44"}, "bader_charges_e": {"P65": -1.1}, "moments_muB": {"cell": 1.0, "In143": 0.31, "In6": 0.23}, "gap_eV": {"r²SCAN+rVV10": 0.0, "HSE06-D3(BJ)": 0.0}, "dipole_e_Å": 1.72, "positions_Å": "In51 0.88 1.52 14.59; In54 4.36 3.54 14.55; In55 0.89 5.54 14.52; P65 2.04 3.52 13.82; In77 2.04 3.53 11.38"}]}, "notes_on_the_results": {"doubts": ["The program warned of the electronic state or energy of the state “P in the second atomic layer” (changed order)."]}, "run_times": ["r²SCAN+rVV10 relaxation in our DFT code, with the learned potential PET-MAD choosing the steps, 6 runs (144 atoms): 202 to 570 s each on 16 vCPUs (AMD EPYC, Intel Xeon).", "r²SCAN+rVV10 single point in our DFT code, with a search for lower electronic states, 6 runs (144 atoms): 1,181 to 3,047 s each on 16 vCPUs (AMD EPYC 9755, Intel Xeon).", "r²SCAN+rVV10 relaxation in our DFT code, with the learned potential PET-MAD choosing the steps, 6 runs (144 atoms): 164 to 578 s each on 32 vCPUs (AMD EPYC, Intel Xeon).", "r²SCAN+rVV10 single point in our DFT code, with a search for lower electronic states, 6 runs (144 atoms): 394 to 1,178 s each on 32 vCPUs (AMD EPYC, Intel Xeon).", "rev-vdW-DF2 single point in our DFT code, with a search for lower electronic states, 3 runs (144 atoms): 304 to 625 s each on 32 vCPUs (AMD EPYC, Intel Xeon).", "RPBE single point in our DFT code, with a search for lower electronic states, 3 runs (144 atoms): 259 to 482 s each on 32 vCPUs (AMD EPYC).", "HSE06-D3(BJ) single point in our DFT code, with a search for lower electronic states, 3 runs (144 atoms): 40 to 83 s each on one H100."]}